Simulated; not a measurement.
{"material": "amorphous SiO₂/largely crystalline HfO₂ with an oxide layer of 75% Ta and 25% Zr", "family": "dipole layers between amorphous silica and largely crystalline hafnia", "design": {"dopant": "Zr", "codopant": "Ta", "share": 75}, "added_cations_1e14_per_cm2": {"Ta": 5.44, "Zr": 1.81}, "method": "Learned potentials made this structure. NEP89 quenched the two films, and PET-MAD relaxed them, and then, with every mass set to 25 u, melted the middle of the stack at 5000 K, held it at 3200 K for 4.5 ps, cooled it to 1400 K in 9 ps and then to 100 K, and relaxed it. r²SCAN at 500 eV (PAW, Γ point, dipole correction) then relaxed it for up to 12 steps, towards 0.12 eV/Å. Atoms tagged 0 stayed where the potentials put them, and those tagged 2 moved as one body. The undoped stacks' and crystalline oxides' values were calculated beforehand in the DFT code, with the same PAW files. A threshold shift is the vacuum step of a blank, which is the same stack with a layer of HfO₂, less this stack's.", "check_against_measurements": "This method missed its check: for six elements, differences between mean shifts were 0.32 V off, where 0.25 was allowed and predicting no change gives 0.44. That supports a large change's direction, and not its size. The other quantities are unchecked. No measured shift was compared for Zr.", "limits": "There is no silicon channel, gate metal or fixed charge, and the layer was put at the interface by hand. The potentials have no explicit long-range electrostatics. PET-MAD's energies favour large dipoles more than r²SCAN's do, so it probably exaggerates differences between layers. The slab's free faces can set its gap. The melt's height is fixed by an assumed volume for each oxide, which the added thickness mostly repeats.", "note": "This is one small glass. Its step scatters from glass to glass by 0.6 to 1.2 V, depending on the layer, so only the mean of many is a prediction. A state's shares are as the DFT code divides it among the atoms, and another division would give other shares.", "zero_of_the_shifts": "The blank only adds HfO₂ to HfO₂, which should shift nothing, yet its vacuum step lies 0.26 ± 0.05 V from that of the stack with no layer, for an unknown cause. So the zero of these shifts is unsure by about that much, and those from the blank were mostly more negative than the measured ones. This layer's mean shift is negative from the blank and positive from the stack with no layer, so the calculation doesn't show which way it moves a threshold.", "threshold_shift_of_all_cells_V": {"mean": -0.092, "standard_error": 0.071, "cells": 126, "mean_from_the_stack_with_no_layer": 0.18}, "r2SCAN": {"vacuum_step_hafnia_less_silica_eV": -1.863, "slab_gap_eV": 3.987, "highest_filled_state_shares": {"O": 0.95, "Si": 0.0, "Hf": 0.04, "Ta": 0.0, "Zr": 0.0}, "lowest_empty_state_shares": {"O": 0.38, "Si": 0.0, "Hf": 0.13, "Ta": 0.48, "Zr": 0.0}, "threshold_shift_V": -0.06, "largest_force_left_eV_per_angstrom": 0.079, "dopants": {"Ta": {"effective_coordination_number": 5.02, "oxygen_bond_angstrom": 1.941, "share_of_its_oxygens_on_Si": 0.29, "share_of_its_oxygens_on_Hf": 0.61}, "Zr": {"effective_coordination_number": 4.42, "oxygen_bond_angstrom": 2.046, "share_of_its_oxygens_on_Si": 0.6, "share_of_its_oxygens_on_Hf": 0.2}}, "Si_O_Si_bridges": 41, "oxygens_on_one_Si": 14, "O_O_bonds": 0}, "structure_from_the_learned_potentials": {"cell_angstrom": [10.5, 10.5, 30.0], "elements": "O O O O O Si O Si O O O O Si O Si O Si O Si O O O O Si O Si Si Si O Si O O O Si O Si Si O Si Si O O Si O O Si O Si O O O O O O O Si Si O O O O Si O O O O O O Si O O Si O O O O Hf O Hf Hf Hf Hf O O O O O O O Hf O O O O O O Hf O Hf Hf O O O O O O Hf O O O O Hf O Hf O O O Hf O Hf O O O O Hf O O O O O Hf Hf Hf O O Hf Hf O O Hf O Hf Hf Hf Ta Zr O O O O O O Ta O Ta O O O Ta O Ta Zr O O O O O O Ta O O", "tags": "111010001010100110011111111010010001111111010010001100111010000001000010112111222221212221211121221211112122112121212222221122122212111112112112111111111111111111111111111", "positions_angstrom": [[6.188, 3.351, 11.722], [2.528, 7.688, 10.11], [3.931, 8.392, 12.206], [7.817, 4.798, 8.229], [2.075, 6.508, 12.494], [1.522, 1.25, 6.478], [5.402, 3.393, 7.972], [4.64, 0.647, 6.609], [4.301, 0.599, 18.869], [2.52, 8.545, 5.658], [4.216, 4.372, 10.08], [1.077, 5.396, 6.959], [4.428, 0.388, 9.636], [9.558, 6.74, 8.19], [8.636, 4.002, 7.073], [9.245, 1.194, 9.475], [1.119, 5.635, 13.467], [3.071, 0.876, 6.364], [10.462, 2.067, 8.832], [1.634, 8.676, 15.329], [1.263, 8.86, 12.06], [7.663, 6.685, 10.171], [4.437, 1.793, 10.374], [7.855, 7.4, 11.651], [9.162, 2.782, 11.668], [10.235, 9.286, 12.178], [5.277, 9.252, 11.883], [1.106, 8.886, 6.376], [9.596, 5.027, 10.191], [4.436, 5.568, 5.977], [0.708, 10.421, 5.915], [0.618, 2.939, 10.083], [4.964, 9.688, 5.976], [10.241, 6.297, 6.771], [1.336, 2.779, 5.873], [9.417, 10.204, 14.996], [2.479, 7.861, 11.733], [9.682, 9.24, 16.259], [4.7, 3.197, 11.124], [9.032, 1.212, 11.089], [2.986, 2.185, 15.161], [6.585, 8.334, 12.053], [2.011, 4.146, 6.505], [10.234, 0.31, 11.653], [1.316, 8.785, 8.002], [4.153, 4.334, 8.457], [3.747, 2.961, 12.445], [5.995, 3.208, 6.448], [0.04, 7.7, 5.993], [4.352, 5.691, 7.598], [8.043, 6.404, 12.922], [9.73, 9.301, 13.716], [7.597, 3.036, 6.342], [9.241, 5.176, 6.103], [2.935, 10.249, 9.526], [10.257, 3.895, 11.113], [6.809, 8.188, 17.046], [9.753, 3.099, 7.814], [0.132, 0.91, 15.202], [5.626, 4.54, 5.583], [3.855, 8.33, 7.897], [4.02, 8.399, 6.267], [4.667, 7.1, 5.531], [5.421, 1.825, 5.844], [1.115, 1.322, 8.023], [5.321, 9.758, 10.345], [2.792, 3.655, 7.858], [5.012, 0.698, 8.194], [2.661, 8.774, 8.919], [3.067, 4.83, 5.463], [0.062, 6.449, 14.485], [8.626, 5.834, 9.159], [2.414, 0.421, 17.232], [0.16, 2.632, 19.468], [2.223, 1.971, 24.536], [2.505, 3.027, 20.387], [4.014, 9.421, 20.408], [9.244, 8.099, 20.421], [7.473, 8.368, 24.109], [2.221, 5.782, 23.014], [0.473, 8.369, 24.111], [0.473, 3.118, 24.111], [7.473, 6.895, 22.721], [3.483, 8.539, 18.333], [0.472, 9.62, 22.526], [4.046, 10.215, 15.406], [0.473, 1.647, 22.721], [5.724, 7.223, 24.535], [0.473, 4.37, 22.528], [5.745, 5.169, 17.334], [9.221, 9.662, 24.482], [5.656, 8.355, 20.296], [2.323, 5.558, 20.861], [8.736, 2.184, 17.235], [9.222, 1.971, 24.535], [9.212, 5.257, 20.762], [3.973, 8.368, 24.112], [7.472, 1.646, 22.721], [9.153, 1.311, 19.029], [5.722, 5.782, 23.013], [9.204, 8.311, 11.415], [7.057, 5.052, 15.888], [5.681, 5.585, 20.934], [7.376, 0.271, 19.021], [2.222, 7.222, 24.537], [9.267, 0.18, 20.857], [5.722, 0.533, 23.01], [9.222, 7.221, 24.536], [6.026, 9.631, 17.081], [5.673, 0.266, 20.959], [3.97, 4.368, 22.53], [0.444, 9.351, 20.329], [7.472, 9.619, 22.525], [0.727, 4.247, 20.476], [3.971, 9.618, 22.528], [2.217, 8.151, 20.404], [2.22, 9.663, 24.485], [2.222, 0.533, 23.011], [0.473, 6.896, 22.722], [9.223, 0.533, 23.01], [5.722, 1.972, 24.536], [5.722, 4.414, 24.487], [7.548, 5.45, 18.72], [5.721, 2.19, 14.341], [7.472, 3.118, 24.111], [3.973, 1.646, 22.722], [7.875, 2.622, 19.881], [3.972, 6.894, 22.725], [7.47, 4.369, 22.528], [2.22, 4.413, 24.488], [7.265, 4.43, 20.444], [9.223, 5.782, 23.012], [7.43, 9.234, 20.335], [8.534, 3.537, 14.308], [0.498, 8.065, 18.379], [1.956, 1.564, 18.981], [4.115, 4.329, 20.399], [9.222, 4.411, 24.484], [2.202, 0.236, 20.722], [2.029, 0.09, 15.193], [5.723, 9.664, 24.484], [5.992, 1.744, 19.587], [9.181, 6.638, 18.906], [3.973, 3.117, 24.112], [4.099, 1.496, 13.585], [8.324, 6.176, 14.907], [7.818, 8.18, 18.363], [5.597, 2.974, 21.07], [2.111, 4.856, 14.45], [3.809, 5.717, 18.832], [1.947, 6.528, 17.009], [5.637, 7.111, 17.29], [0.473, 7.636, 16.407], [2.312, 3.11, 17.752], [4.156, 9.93, 17.259], [2.508, 0.472, 13.337], [0.428, 3.537, 15.939], [0.398, 4.567, 12.433], [2.273, 6.778, 18.93], [5.454, 3.605, 18.741], [2.528, 3.801, 15.993], [7.255, 2.342, 13.122], [7.654, 0.838, 11.792], [4.182, 4.572, 16.259], [0.358, 0.194, 18.823], [8.301, 0.867, 14.751], [9.472, 6.45, 16.821], [0.607, 5.656, 19.057], [9.469, 2.509, 15.579], [7.482, 7.857, 15.601], [5.172, 0.124, 12.767]]}, "structure_after_r2SCAN": {"cell_angstrom": [10.5, 10.5, 30.0], "elements": "O O O O O Si O Si O O O O Si O Si O Si O Si O O O O Si O Si Si Si O Si O O O Si O Si Si O Si Si O O Si O O Si O Si O O O O O O O Si Si O O O O Si O O O O O O Si O O Si O O O O Hf O Hf Hf Hf Hf O O O O O O O Hf O O O O O O Hf O Hf Hf O O O O O O Hf O O O O Hf O Hf O O O Hf O Hf O O O O Hf O O O O O Hf Hf Hf O O Hf Hf O O Hf O Hf Hf Hf Ta Zr O O O O O O Ta O Ta O O O Ta O Ta Zr O O O O O O Ta O O", "tags": "111010001010100110011111111010010001111111010010001100111010000001000010112111222221212221211121221211112122112121212222221122122212111112112112111111111111111111111111111", "positions_angstrom": [[6.204, 3.339, 11.718], [2.518, 7.654, 10.079], [3.929, 8.334, 12.169], [7.817, 4.798, 8.229], [2.118, 6.425, 12.451], [1.522, 1.25, 6.478], [5.402, 3.393, 7.972], [4.64, 0.647, 6.609], [4.341, 0.371, 18.723], [2.52, 8.545, 5.658], [4.22, 4.35, 10.078], [1.077, 5.396, 6.959], [4.455, 0.353, 9.635], [9.558, 6.74, 8.19], [8.636, 4.002, 7.073], [9.26, 1.161, 9.449], [1.171, 5.537, 13.414], [3.071, 0.876, 6.364], [10.462, 2.067, 8.832], [1.638, 8.516, 15.199], [1.241, 8.766, 12.044], [7.614, 6.66, 10.131], [4.5, 1.739, 10.415], [7.846, 7.342, 11.608], [9.16, 2.728, 11.63], [10.213, 9.204, 12.121], [5.284, 9.182, 11.847], [1.106, 8.886, 6.376], [9.582, 5.024, 10.203], [4.436, 5.568, 5.977], [0.708, 10.421, 5.915], [0.623, 2.932, 10.071], [4.964, 9.688, 5.976], [10.241, 6.297, 6.771], [1.336, 2.779, 5.873], [9.425, 10.07, 14.938], [2.478, 7.797, 11.7], [9.698, 9.094, 16.193], [4.72, 3.18, 11.109], [9.029, 1.16, 11.053], [3.024, 2.024, 15.083], [6.583, 8.261, 12.054], [2.011, 4.146, 6.505], [10.213, 0.242, 11.637], [1.316, 8.785, 8.002], [4.153, 4.334, 8.457], [3.745, 2.958, 12.415], [5.995, 3.208, 6.448], [0.04, 7.7, 5.993], [4.352, 5.691, 7.598], [8.075, 6.306, 12.834], [9.698, 9.17, 13.652], [7.597, 3.036, 6.342], [9.241, 5.176, 6.103], [2.949, 10.236, 9.551], [10.239, 3.864, 11.089], [6.824, 8.021, 16.918], [9.753, 3.099, 7.814], [0.161, 0.751, 15.127], [5.626, 4.54, 5.583], [3.855, 8.33, 7.897], [4.02, 8.399, 6.267], [4.667, 7.1, 5.531], [5.421, 1.825, 5.844], [1.115, 1.322, 8.023], [5.341, 9.69, 10.31], [2.792, 3.655, 7.858], [5.012, 0.698, 8.194], [2.661, 8.774, 8.919], [3.067, 4.83, 5.463], [0.111, 6.345, 14.425], [8.626, 5.834, 9.159], [2.457, 0.232, 17.092], [0.201, 2.405, 19.331], [2.26, 1.712, 24.376], [2.534, 2.798, 20.265], [4.053, 9.189, 20.254], [9.27, 7.872, 20.292], [7.51, 8.11, 23.95], [2.258, 5.523, 22.854], [0.509, 8.111, 23.952], [0.51, 2.859, 23.952], [7.51, 6.636, 22.562], [3.481, 8.316, 18.196], [0.509, 9.361, 22.367], [4.052, 9.99, 15.269], [0.51, 1.388, 22.562], [5.76, 6.965, 24.376], [0.51, 4.111, 22.369], [5.761, 5.014, 17.238], [9.257, 9.404, 24.323], [5.682, 8.121, 20.128], [2.356, 5.328, 20.694], [8.775, 2.047, 17.142], [9.258, 1.712, 24.375], [9.25, 5.023, 20.612], [4.01, 8.109, 23.953], [7.508, 1.387, 22.561], [9.193, 1.087, 18.888], [5.758, 5.523, 22.854], [9.187, 8.252, 11.331], [7.05, 4.915, 15.778], [5.71, 5.337, 20.778], [7.429, 0.046, 18.858], [2.259, 6.963, 24.378], [9.305, -0.049, 20.701], [5.758, 0.274, 22.851], [9.259, 6.963, 24.377], [6.057, 9.471, 16.95], [5.727, 0.025, 20.797], [4.007, 4.109, 22.37], [0.476, 9.117, 20.167], [7.509, 9.36, 22.366], [0.756, 4.023, 20.317], [4.007, 9.359, 22.368], [2.248, 7.916, 20.279], [2.257, 9.404, 24.326], [2.258, 0.274, 22.852], [0.509, 6.638, 22.563], [9.259, 0.275, 22.85], [5.759, 1.714, 24.376], [5.758, 4.155, 24.328], [7.574, 5.245, 18.58], [5.715, 2.112, 14.284], [7.509, 2.859, 23.952], [4.009, 1.387, 22.563], [7.911, 2.386, 19.743], [4.009, 6.636, 22.566], [7.507, 4.11, 22.369], [2.256, 4.154, 24.329], [7.302, 4.19, 20.288], [9.259, 5.524, 22.853], [7.455, 9.014, 20.175], [8.566, 3.434, 14.249], [0.52, 7.863, 18.275], [1.994, 1.345, 18.855], [4.148, 4.086, 20.236], [9.258, 4.153, 24.325], [2.241, 0.002, 20.57], [2.061, -0.079, 15.043], [5.76, 9.405, 24.325], [6.033, 1.515, 19.423], [9.206, 6.426, 18.774], [4.009, 2.859, 23.953], [4.103, 1.443, 13.478], [8.338, 6.011, 14.813], [7.831, 7.969, 18.237], [5.624, 2.727, 20.913], [2.143, 4.714, 14.376], [3.848, 5.51, 18.674], [1.954, 6.342, 16.876], [5.637, 6.959, 17.149], [0.493, 7.475, 16.28], [2.377, 2.925, 17.659], [4.172, 9.702, 17.116], [2.523, 0.407, 13.213], [0.477, 3.374, 15.865], [0.404, 4.498, 12.407], [2.299, 6.556, 18.804], [5.497, 3.391, 18.597], [2.571, 3.649, 15.915], [7.254, 2.278, 13.082], [7.636, 0.798, 11.734], [4.235, 4.392, 16.127], [0.401, -0.024, 18.671], [8.326, 0.75, 14.688], [9.491, 6.276, 16.7], [0.631, 5.435, 18.906], [9.507, 2.369, 15.493], [7.512, 7.7, 15.482], [5.194, 0.052, 12.725]]}, "run_times": ["melt and quench of 2 cells with the learned potential PET-MAD, 64 runs (171 atoms): 2,105 to 7,622 s each on 4 vCPUs (AMD EPYC, Intel Xeon).", "r²SCAN relaxation, 127 runs (171 atoms): 131 to 678 s each on 16 vCPUs (AMD EPYC, Intel Xeon).", "HSE06 single point, 4 runs (171 atoms): 549 to 724 s each on 16 vCPUs (AMD EPYC)."]}